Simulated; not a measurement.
{"material": "amorphous W₇₂Ti₂₈", "family": "amorphous metals", "design": {"base": "W", "second": "Ti", "second_percent": 28, "third": null, "third_percent": 0, "fourth": null, "fourth_percent": 0}, "nominal_atomic_percent": {"Ti": 28.0, "W": 72.0}, "method": "One cell of this glass, which learned potentials quenched from the melt and DFT then relaxed. One cell's values scatter about the glass's. So fast a quench leaves more disorder than a real glass has, and the composition may really crystallise or unmix. VASP then calculated the cells in r²SCAN at one k-point, without spin. A cell counts as relaxed if no force is over 0.15 eV/Å. For the moduli, our DFT code relaxed the atoms of this cell further, to a tolerance of 0.01 eV/Å, in r²SCAN at one k-point, at VASP's volume and with spin treated as in VASP. Atoms moved by up to 0.32 Å, so the moduli are of a slightly different structure from the other values'. Our DFT code then relaxed the atoms again under each of six strains, at ±1%. A cell gives no moduli if an atom then moves by over 0.15 Å. One k-point is coarse for a metal, so a finer mesh could move the moduli either way. The moduli are Voigt's averages, an upper bound. Neighbours are counted within the mean of their solid-angle shells, and their means are over the atoms. The mean bond length averages each kind of bond's median. The formation energy is from the elements' crystals and molecules, whose runs had their own cutoff and k-meshes, with no correction.", "check_against_measurements": {"summary": "Against measurements on amorphous metals, this method's mean error, and its root-mean-square error in a change, were: density 3% high and 9% (31 cases); Young's modulus 9% low and 17% (58 cases, and 2 with no value). Over amorphous materials of all sorts, they were 1% high and 2% for 50 bond lengths, and 1% high and 13% for 53 coordination numbers. No formation energy or thermal conductivity was compared. Magnetisations were compared almost only for alloys rich in Fe, Co and Ni. The spins start parallel, so a dilute alloy can keep a moment here and really be no ferromagnet, as Co₄₅Y₅₅ did, with 0.12 T. Moduli for which DFT relaxed the atoms under strain, as here, weren't compared with measurements. In those that were, a learned potential proposed how the atoms shift, which relaxes them less fully, and so gives stiffer values. So this record's method is probably further below measured moduli, on average, than that comparison shows.", "properties": {"density": {"bar": "missed, with an error in a change of 9%, against a bar of 5.5% and 80% for predicting no change", "least_change_taken_as_resolved": "10%"}, "Young's modulus": {"bar": "unchecked", "least_change_taken_as_resolved": "22%"}}}, "atoms_in_the_cell": {"Ti": 28, "W": 72}, "density_g_per_cm3": 14.595, "youngs_modulus_gpa": 149.355, "mean_coordination": 12.86, "mean_bond_length_angstrom": 2.896, "formation_energy_ev_per_atom": 0.272, "bulk_modulus_gpa": 219.452, "shear_modulus_gpa": 53.858, "failures": [], "structure_from_the_learned_potential": {"cubic_cell_side_angstrom": 11.851, "positions_angstrom": {"Ti": [[7.441, 7.252, 0.265], [4.16, 9.853, 4.589], [2.645, 6.666, 8.507], [2.794, 10.598, 2.165], [5.781, 11.501, 6.086], [8.477, 9.907, 10.678], [5.12, 2.51, 0.246], [11.609, 1.827, 9.796], [4.108, 4.11, 7.361], [3.255, 4.769, 10.685], [9.386, 6.098, 7.748], [4.732, 9.024, 7.862], [7.254, 10.568, 8.256], [2.556, 6.516, 1.021], [0.78, 8.88, 1.643], [6.814, 4.526, 7.908], [9.042, 11.089, 2.747], [1.759, 3.395, 8.678], [11.125, 3.404, 7.352], [5.194, 11.542, 1.524], [10.601, 5.175, 5.076], [10.904, 4.053, 2.264], [1.003, 1.847, 3.64], [6.811, 1.569, 7.879], [0.912, 7.115, 10.816], [9.357, 6.404, 2.816], [9.844, 3.0, 11.503], [5.081, 8.26, 1.91]], "W": [[5.249, 6.605, 7.37], [9.907, 7.784, 5.733], [2.529, 8.381, 6.391], [11.64, 10.002, 6.335], [11.189, 5.163, 9.491], [7.237, 8.457, 6.515], [0.265, 1.975, 0.885], [6.699, 5.972, 2.807], [8.36, 5.293, 10.297], [9.812, 0.684, 7.225], [11.742, 11.059, 8.815], [8.296, 0.98, 5.043], [1.433, 3.463, 5.971], [7.943, 8.374, 3.367], [10.718, 9.218, 3.622], [1.433, 10.528, 4.36], [5.361, 3.344, 2.747], [7.169, 2.82, 10.388], [8.505, 3.464, 6.25], [5.759, 5.101, 10.183], [2.977, 9.13, 0.011], [2.498, 3.863, 1.625], [2.4, 9.544, 9.334], [2.359, 2.266, 11.141], [0.681, 0.975, 6.78], [11.827, 11.375, 2.122], [0.067, 6.467, 2.063], [5.08, 5.383, 0.789], [0.067, 8.052, 8.211], [7.821, 4.081, 1.126], [5.329, 7.546, 4.743], [7.124, 7.722, 9.213], [4.493, 2.329, 9.465], [4.008, 0.589, 4.157], [3.072, 5.944, 5.623], [9.15, 3.184, 8.794], [9.827, 1.727, 2.395], [7.9, 6.143, 5.34], [5.719, 4.822, 5.165], [8.2, 3.739, 3.713], [2.783, 11.008, 6.738], [10.863, 0.065, 4.625], [3.442, 3.222, 4.468], [3.634, 1.615, 6.87], [6.324, 0.238, 10.534], [4.011, 5.698, 3.128], [10.15, 5.851, 0.253], [2.685, 7.972, 3.384], [11.553, 9.46, 10.902], [6.932, 1.276, 2.856], [0.624, 4.38, 11.578], [7.976, 0.955, 0.484], [2.166, 0.583, 9.071], [10.689, 2.633, 4.877], [5.62, 9.563, 10.748], [9.837, 8.739, 1.087], [3.758, 11.772, 11.203], [0.533, 7.6, 4.829], [5.963, 2.299, 5.36], [2.884, 1.329, 1.827], [9.814, 7.574, 10.197], [4.385, 7.319, 10.622], [1.213, 11.519, 11.518], [8.831, 10.3, 5.558], [6.588, 10.444, 3.762], [7.328, 10.169, 1.077], [10.375, 11.779, 11.808], [8.97, 0.624, 9.703], [9.571, 9.36, 8.207], [1.243, 5.062, 3.856], [0.615, 5.839, 6.971], [4.69, 11.506, 8.627]]}}, "structure_relaxed_by_dft": {"cubic_cell_side_angstrom": 11.837, "positions_angstrom": {"Ti": [[7.457, 7.259, 0.323], [4.223, 9.793, 4.616], [2.495, 6.745, 8.653], [3.046, 10.275, 1.996], [5.851, 11.448, 6.066], [8.452, 9.919, 10.713], [5.117, 2.566, 0.255], [11.64, 1.858, 9.887], [4.083, 4.121, 7.38], [3.265, 4.746, 10.687], [9.326, 6.059, 7.752], [4.687, 9.045, 7.793], [7.189, 10.556, 8.284], [2.606, 6.681, 0.975], [0.776, 8.963, 1.562], [6.78, 4.557, 7.88], [9.105, 11.016, 2.696], [1.764, 3.408, 8.692], [11.151, 3.358, 7.409], [5.199, 11.75, 1.513], [10.564, 5.127, 5.141], [10.87, 4.046, 2.321], [1.032, 1.83, 3.669], [6.793, 1.564, 7.84], [0.678, 7.204, 10.99], [9.4, 6.377, 2.879], [9.853, 2.993, 11.524], [5.121, 8.186, 1.877]], "W": [[5.166, 6.615, 7.489], [9.864, 7.807, 5.758], [2.38, 8.393, 6.413], [11.712, 9.994, 6.347], [11.209, 5.142, 9.528], [7.201, 8.47, 6.476], [0.299, 1.995, 0.924], [6.72, 5.965, 2.824], [8.341, 5.27, 10.283], [9.793, 0.683, 7.235], [11.608, 11.121, 8.794], [8.3, 0.96, 5.066], [1.464, 3.446, 5.987], [7.963, 8.37, 3.366], [10.717, 9.187, 3.632], [1.497, 10.483, 4.22], [5.403, 3.356, 2.749], [7.169, 2.789, 10.353], [8.526, 3.431, 6.273], [5.775, 5.029, 10.215], [2.761, 9.085, 11.376], [2.6, 3.879, 1.628], [2.145, 9.651, 9.007], [2.39, 2.258, 11.144], [0.705, 0.928, 6.725], [0.107, 11.433, 2.148], [0.121, 6.524, 2.047], [5.098, 5.404, 0.799], [11.767, 7.949, 8.182], [7.804, 4.156, 1.117], [5.361, 7.481, 4.774], [7.099, 7.741, 9.177], [4.463, 2.313, 9.426], [4.068, 0.593, 4.122], [3.039, 5.961, 5.652], [9.151, 3.155, 8.8], [9.788, 1.702, 2.399], [7.881, 6.128, 5.376], [5.676, 4.817, 5.173], [8.208, 3.743, 3.721], [2.855, 11.044, 6.546], [10.872, 0.052, 4.623], [3.427, 3.236, 4.413], [3.629, 1.651, 6.773], [6.313, 0.264, 10.513], [3.993, 5.728, 3.155], [10.094, 5.788, 0.294], [2.648, 7.951, 3.488], [11.403, 9.511, 10.773], [6.938, 1.252, 2.92], [0.653, 4.402, 11.662], [7.964, 0.973, 0.514], [2.135, 0.589, 8.991], [10.69, 2.612, 4.894], [5.667, 9.547, 10.84], [9.938, 8.565, 1.003], [3.771, 11.73, 11.109], [0.464, 7.554, 4.807], [5.957, 2.278, 5.334], [2.876, 1.237, 1.831], [9.737, 7.525, 10.185], [4.507, 7.305, 10.553], [1.267, 11.48, 11.487], [8.888, 10.287, 5.559], [6.576, 10.439, 3.696], [7.261, 10.157, 1.132], [10.367, 11.77, 0.038], [8.949, 0.607, 9.743], [9.508, 9.312, 8.192], [1.193, 5.011, 3.874], [0.637, 5.757, 7.018], [4.651, 11.537, 8.549]]}}, "run_times": ["tight r²SCAN relaxation in our DFT code, 5 runs (100 atoms): 28 to 54 s each on 16 vCPUs (AMD EPYC).", "r²SCAN relaxations in our DFT code at a strain of each sign, 26 runs (100 atoms): 52 to 367 s each on 16 vCPUs (AMD EPYC, Intel Xeon)."]}